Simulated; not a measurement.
{"formula": "C20H26N4O6", "space_group": "P-1", "property": "band gap", "method": {"name": "HSE06, without phonons or spin–orbit coupling, but for the values that name the coupling", "program": "dft", "known_error": "In our tests on crystals of molecules or rare-gas atoms, HSE06's gap was 2 to 4.6 eV narrower than our G₀W₀'s and 3.8 narrower than one measured band gap, though 0.3 above one edge of absorption."}, "notes": ["HSE06's band edges were sought on its k-mesh, at points where the ground state's bands lie at or near their edges, and where its own levels pointed to a narrower gap. So a place that symmetry doesn't fix is usually taken from those bands, and is only rough.", "Coordinates of k are in the reciprocal axes of the conventional cell."], "structure": {"cell": {"a": 5.017, "b": 5.311, "c": 18.057, "alpha": 95.81, "beta": 97.57, "gamma": 91.71}, "sites": [["C", "2i", 0.0453, 0.133, 0.348], ["C", "2i", 0.1183, 0.8466, 0.5878], ["C", "2i", 0.1441, 0.2952, 0.8184], ["C", "2i", 0.1803, 0.1299, 0.8731], ["C", "2i", 0.2904, 0.6183, 0.5798], ["C", "2i", 0.31, 0.2811, 0.7625], ["C", "2i", 0.3825, 0.9557, 0.8706], ["C", "2i", 0.414, 0.6128, 0.5069], ["C", "2i", 0.4638, 0.0475, 0.1883], ["C", "2i", 0.443, 0.7755, 0.9276], ["H", "2i", -0.0233, 0.8531, 0.5365], ["H", "2i", -0.0098, 0.4338, 0.818], ["H", "2i", 0.0557, 0.1391, 0.918], ["H", "2i", 0.0534, 0.7573, 0.9508], ["H", "2i", 0.1672, 0.4447, 0.5802], ["H", "2i", 0.3149, 0.9236, 0.3076], ["H", "2i", 0.2829, 0.5833, 0.0038], ["H", "2i", 0.2441, 1.0217, 0.5931], ["H", "2i", 0.2545, 0.6157, 0.4593], ["H", "2i", 0.2854, 0.4086, 0.7191], ["H", "2i", 0.3083, 0.1831, 0.1942], ["H", "2i", 0.4495, 0.6238, 0.6278], ["H", "2i", 0.465, 0.2111, 0.4921], ["O", "2i", 0.032, 0.2728, 0.2981], ["O", "2i", 0.2071, 0.9409, 0.3523], ["O", "2i", 0.3307, 0.3164, 0.0627], ["N", "2i", 0.2481, 0.7196, 0.9678], ["N", "2i", 0.4994, 0.8889, 0.2409]], "relaxed_in": "r²SCAN+rVV10", "starting_structure": "a measured one from the Crystallography Open Database"}, "values": {"band_gap_eV": 4.59, "gap_type": "indirect", "valence_top_at": "near k = (−0.06, 0.04, 0.22)", "conduction_bottom_at": "zone-boundary point k = (0, 0.5, −0.5)", "least_direct_gap_eV": 4.62, "least_direct_gap_at": "zone-boundary point k = (0, 0.5, 0)", "band_gap_with_spin_orbit_eV": 4.59}, "ground_state": {"method": "r²SCAN+rVV10", "program": "dft", "energy_above_hull_meV_per_atom": 139, "band_gap_eV": 3.31, "magnetic_order": "none"}, "notes_on_the_results": {"notes": ["Spin–orbit coupling doesn't change the gap in r²SCAN on this structure, and so is taken not to change HSE06's.", "The remaining notes are on the crystal's structure and ground state.", "Its volume ends 7% smaller than in the measured structure from which it began. The calculation leaves out thermal and zero-point expansion."]}, "run_times": {"this_property": ["HSE06 single point with band energies (56 atoms, 12 k-points, bands at 8 k-points): 48 s on 16 vCPUs (Intel Xeon).", "r²SCAN single point, 2 runs (56 atoms): 8 s (24 k-points) and 17 s (98 k-points) on 16 vCPUs (Intel Xeon).", "r²SCAN single point with band energies, 2 runs (56 atoms, 24 k-points): 14 s (bands at 29 k-points) and 30 s (bands at 76 k-points) on 16 vCPUs (Intel Xeon).", "r²SCAN+SOC single point with band energies (56 atoms, 24 k-points, with a search for the band edges over many further k-points): 12 s on 16 vCPUs (AMD EPYC).", "Together these used 34 vCPU-minutes.", "Of these, the runs added for a study of the band edges with spin–orbit coupling (methods run: r²SCAN, r²SCAN+SOC) used 22 vCPU-minutes.", "A calculation may also rest on runs that weren't added for it."]}}